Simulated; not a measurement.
{"series": "Core levels after adsorption of Hf(NEtMe)4 on the bare (100) faces of cubic nitrides and carbides", "what_changes": "the compound", "about": "These values are gathered from the members' own records, and the series may have further members that aren't given here. A pair of members is compared in the methods that have both. The methods disagree on it if two put it in opposite orders, each by more than any stated margin, and it's otherwise too close to tell if one is within that margin. Signs are counted likewise. A percentage is null where the mean size is within the margin. Agreement between methods doesn't show that they're right.", "quantities": [{"quantity": "Hf 4f7/2 binding energy from the Fermi level, in eV", "methods_and_checks": ["Plane-wave PAW DFT in VASP 6.6.1, as the difference of total energies with and without a core hole, corrected on a surface for the hole's periodic images. Each functional takes the same structure, which r²SCAN+rVV10 in our DFT code relaxed, mostly from a learned potential's proposal. Each element's binding energies are tied to one measured line, so the functionals' agreement on their size shows little, and it's their changes between members that test them. The runs have a frozen core, and on our test molecules r²SCAN's 2p shifts of Al, Si, P and S were on average 6 to 7% larger than all-electron PySCF's, by up to 0.6 eV, and some metals' were off by as large a share or more. A small shift whose initial- and final-state parts nearly cancel can be off by a larger one. A member with unlike atoms of an element gives the sort that its note names. Unless the quantity names an element, that atom can be of another element from one member to the next, as the one that binds comes first. Outside metals each face has its own zero, its vacuum level, so a change of binding energy between faces includes that of their potentials, and spectra wouldn't show it as it stands. Members can differ in their site and coverage, and their own records have the known errors."], "members": [{"member": "bare TiN(100)", "note": "4f7/2 of Hf in Hf(NEtMe)4, bonded to 4 N, and to N of the surface; its sort is unchecked against measurements", "r²SCAN": 16.14, "RPBE": 15.96, "PBEsol": 15.82}, {"member": "bare cubic TaN(100), distorted", "note": "4f7/2 of Hf in Hf(NEtMe)4, bonded to 4 N, and to N of the surface; its own record has a doubt; its sort is unchecked against measurements. Here the slab is probably too thin or too distorted, so Ta's lines may be off by 0.8 eV, which can be most of a shift, and others are less sure.", "r²SCAN": 15.89, "RPBE": 15.74, "PBEsol": 15.6}], "agreement": {"margin": 0.1, "all methods": {"on_each_member's_sign": {"agree": 2, "disagree": 0}, "on_each_pair's_order": {"agree": 1, "disagree": 0}}, "RPBE against r²SCAN": {"on_each_member's_sign": {"agree": 2, "disagree": 0}, "on_each_pair's_order": {"agree": 1, "disagree": 0}, "mean_difference": -0.165, "mean_absolute_difference_as_percent_of_the_mean_size": 1.0, "mean_absolute_difference_in_changes_between_members_as_percent_of_their_mean_size": 12.0}, "PBEsol against r²SCAN": {"on_each_member's_sign": {"agree": 2, "disagree": 0}, "on_each_pair's_order": {"agree": 1, "disagree": 0}, "mean_difference": -0.305, "mean_absolute_difference_as_percent_of_the_mean_size": 1.9, "mean_absolute_difference_in_changes_between_members_as_percent_of_their_mean_size": 12.0}}}, {"quantity": "shift from free Hf(NEtMe)4's Hf bonded to 4 N, in eV", "methods_and_checks": ["Plane-wave PAW DFT in VASP 6.6.1, as the difference of total energies with and without a core hole, corrected on a surface for the hole's periodic images. Each functional takes the same structure, which r²SCAN+rVV10 in our DFT code relaxed, mostly from a learned potential's proposal. Each element's binding energies are tied to one measured line, so the functionals' agreement on their size shows little, and it's their changes between members that test them. The runs have a frozen core, and on our test molecules r²SCAN's 2p shifts of Al, Si, P and S were on average 6 to 7% larger than all-electron PySCF's, by up to 0.6 eV, and some metals' were off by as large a share or more. A small shift whose initial- and final-state parts nearly cancel can be off by a larger one. A member with unlike atoms of an element gives the sort that its note names. Unless the quantity names an element, that atom can be of another element from one member to the next, as the one that binds comes first. Outside metals each face has its own zero, its vacuum level, so a change of binding energy between faces includes that of their potentials, and spectra wouldn't show it as it stands. Members can differ in their site and coverage, and their own records have the known errors."], "members": [{"member": "bare TiN(100)", "note": "4f7/2 of Hf in Hf(NEtMe)4, bonded to 4 N, and to N of the surface; counted from free Hf(NEtMe)4's Hf bonded to 4 N; its sort is unchecked against measurements", "r²SCAN": -1.29, "RPBE": -1.35, "PBEsol": -1.13}, {"member": "bare cubic TaN(100), distorted", "note": "4f7/2 of Hf in Hf(NEtMe)4, bonded to 4 N, and to N of the surface; counted from free Hf(NEtMe)4's Hf bonded to 4 N; its own record has a doubt; its sort is unchecked against measurements. Here the slab is probably too thin or too distorted, so Ta's lines may be off by 0.8 eV, which can be most of a shift, and others are less sure.", "r²SCAN": -0.96, "RPBE": -1.02, "PBEsol": -0.77}], "agreement": {"margin": 0.1, "all methods": {"on_each_member's_sign": {"agree": 2, "disagree": 0}, "on_each_pair's_order": {"agree": 1, "disagree": 0}}, "RPBE against r²SCAN": {"on_each_member's_sign": {"agree": 2, "disagree": 0}, "on_each_pair's_order": {"agree": 1, "disagree": 0}, "mean_difference": -0.06, "mean_absolute_difference_as_percent_of_the_mean_size": 5.3, "mean_absolute_difference_in_changes_between_members_as_percent_of_their_mean_size": 0.0}, "PBEsol against r²SCAN": {"on_each_member's_sign": {"agree": 2, "disagree": 0}, "on_each_pair's_order": {"agree": 1, "disagree": 0}, "mean_difference": 0.175, "mean_absolute_difference_as_percent_of_the_mean_size": 15.6, "mean_absolute_difference_in_changes_between_members_as_percent_of_their_mean_size": 9.1}}}, {"quantity": "N 1s binding energy from the Fermi level, in eV", "methods_and_checks": ["Plane-wave PAW DFT in VASP 6.6.1, as the difference of total energies with and without a core hole, corrected on a surface for the hole's periodic images. Each functional takes the same structure, which r²SCAN+rVV10 in our DFT code relaxed, mostly from a learned potential's proposal. Each element's binding energies are tied to one measured line, so the functionals' agreement on their size shows little, and it's their changes between members that test them. The runs have a frozen core, and on our test molecules r²SCAN's 2p shifts of Al, Si, P and S were on average 6 to 7% larger than all-electron PySCF's, by up to 0.6 eV, and some metals' were off by as large a share or more. A small shift whose initial- and final-state parts nearly cancel can be off by a larger one. A member with unlike atoms of an element gives the sort that its note names. Unless the quantity names an element, that atom can be of another element from one member to the next, as the one that binds comes first. Outside metals each face has its own zero, its vacuum level, so a change of binding energy between faces includes that of their potentials, and spectra wouldn't show it as it stands. Members can differ in their site and coverage, and their own records have the known errors."], "members": [{"member": "bare TiN(100)", "note": "1s of N in Hf(NEtMe)4, bonded to 2 C and Hf, and to Ti of the surface; its own record has a doubt; its sort is unchecked against measurements. With a hole in every cell the work function is under 2 eV, so the species probably draws too many electrons.", "r²SCAN": 399.18, "RPBE": 399.1, "PBEsol": 399.2}, {"member": "bare cubic TaN(100), distorted", "note": "1s of N in Hf(NEtMe)4, bonded to 2 C and Hf, and to Ta of the surface; the mean of 2 at 399.21 and 1 at 399.80 in r²SCAN; its own record has a doubt; its sort is unchecked against measurements. Here the slab is probably too thin or too distorted, so Ta's lines may be off by 0.8 eV, which can be most of a shift, and others are less sure. With a hole in every cell the work function is under 2 eV, so the species probably draws too many electrons.", "r²SCAN": 399.4, "RPBE": 399.35, "PBEsol": 399.43}], "agreement": {"margin": 0.1, "all methods": {"on_each_member's_sign": {"agree": 2, "disagree": 0}, "on_each_pair's_order": {"agree": 1, "disagree": 0}}, "RPBE against r²SCAN": {"on_each_member's_sign": {"agree": 2, "disagree": 0}, "on_each_pair's_order": {"agree": 1, "disagree": 0}, "mean_difference": -0.065, "mean_absolute_difference_as_percent_of_the_mean_size": 0.0, "mean_absolute_difference_in_changes_between_members_as_percent_of_their_mean_size": 13.6}, "PBEsol against r²SCAN": {"on_each_member's_sign": {"agree": 2, "disagree": 0}, "on_each_pair's_order": {"agree": 1, "disagree": 0}, "mean_difference": 0.025, "mean_absolute_difference_as_percent_of_the_mean_size": 0.0, "mean_absolute_difference_in_changes_between_members_as_percent_of_their_mean_size": 4.5}}}, {"quantity": "shift from free Hf(NEtMe)4's N bonded to 2 C and Hf, in eV", "methods_and_checks": ["Plane-wave PAW DFT in VASP 6.6.1, as the difference of total energies with and without a core hole, corrected on a surface for the hole's periodic images. Each functional takes the same structure, which r²SCAN+rVV10 in our DFT code relaxed, mostly from a learned potential's proposal. Each element's binding energies are tied to one measured line, so the functionals' agreement on their size shows little, and it's their changes between members that test them. The runs have a frozen core, and on our test molecules r²SCAN's 2p shifts of Al, Si, P and S were on average 6 to 7% larger than all-electron PySCF's, by up to 0.6 eV, and some metals' were off by as large a share or more. A small shift whose initial- and final-state parts nearly cancel can be off by a larger one. A member with unlike atoms of an element gives the sort that its note names. Unless the quantity names an element, that atom can be of another element from one member to the next, as the one that binds comes first. Outside metals each face has its own zero, its vacuum level, so a change of binding energy between faces includes that of their potentials, and spectra wouldn't show it as it stands. Members can differ in their site and coverage, and their own records have the known errors."], "members": [{"member": "bare TiN(100)", "note": "1s of N in Hf(NEtMe)4, bonded to 2 C and Hf, and to Ti of the surface; counted from free Hf(NEtMe)4's N bonded to 2 C and Hf; its own record has a doubt; its sort is unchecked against measurements. With a hole in every cell the work function is under 2 eV, so the species probably draws too many electrons.", "r²SCAN": -0.86, "RPBE": -0.96, "PBEsol": -0.83}, {"member": "bare cubic TaN(100), distorted", "note": "1s of N in Hf(NEtMe)4, bonded to 2 C and Hf, and to Ta of the surface; the mean of 2 at -0.27 and 1 at 0.30 in r²SCAN; counted from free Hf(NEtMe)4's N bonded to 2 C and Hf; its own record has a doubt; its sort is unchecked against measurements. Here the slab is probably too thin or too distorted, so Ta's lines may be off by 0.8 eV, which can be most of a shift, and others are less sure. With a hole in every cell the work function is under 2 eV, so the species probably draws too many electrons.", "r²SCAN": -0.08, "RPBE": -0.17, "PBEsol": -0.03}], "agreement": {"margin": 0.1, "all methods": {"on_each_member's_sign": {"agree": 1, "disagree": 0, "too_close_to_tell": 1}, "on_each_pair's_order": {"agree": 1, "disagree": 0}}, "RPBE against r²SCAN": {"on_each_member's_sign": {"agree": 1, "disagree": 0, "too_close_to_tell": 1}, "on_each_pair's_order": {"agree": 1, "disagree": 0}, "mean_difference": -0.095, "mean_absolute_difference_as_percent_of_the_mean_size": 20.2, "mean_absolute_difference_in_changes_between_members_as_percent_of_their_mean_size": 1.3}, "PBEsol against r²SCAN": {"on_each_member's_sign": {"agree": 1, "disagree": 0, "too_close_to_tell": 1}, "on_each_pair's_order": {"agree": 1, "disagree": 0}, "mean_difference": 0.04, "mean_absolute_difference_as_percent_of_the_mean_size": 8.5, "mean_absolute_difference_in_changes_between_members_as_percent_of_their_mean_size": 2.6}}}, {"quantity": "C 1s binding energy from the Fermi level, in eV", "methods_and_checks": ["Plane-wave PAW DFT in VASP 6.6.1, as the difference of total energies with and without a core hole, corrected on a surface for the hole's periodic images. Each functional takes the same structure, which r²SCAN+rVV10 in our DFT code relaxed, mostly from a learned potential's proposal. Each element's binding energies are tied to one measured line, so the functionals' agreement on their size shows little, and it's their changes between members that test them. The runs have a frozen core, and on our test molecules r²SCAN's 2p shifts of Al, Si, P and S were on average 6 to 7% larger than all-electron PySCF's, by up to 0.6 eV, and some metals' were off by as large a share or more. A small shift whose initial- and final-state parts nearly cancel can be off by a larger one. A member with unlike atoms of an element gives the sort that its note names. Unless the quantity names an element, that atom can be of another element from one member to the next, as the one that binds comes first. Outside metals each face has its own zero, its vacuum level, so a change of binding energy between faces includes that of their potentials, and spectra wouldn't show it as it stands. Members can differ in their site and coverage, and their own records have the known errors."], "members": [{"member": "bare TiN(100)", "note": "1s of C in Hf(NEtMe)4, bonded to 3 H and N; its own record has a doubt; its sort is unchecked against measurements. With a hole in every cell the work function is under 2 eV, so the species probably draws too many electrons.", "r²SCAN": 286.56, "RPBE": 286.44, "PBEsol": 286.36}, {"member": "bare cubic TaN(100), distorted", "note": "1s of C in Hf(NEtMe)4, bonded to 3 H and N; its own record has a doubt; its sort is unchecked against measurements. Here the slab is probably too thin or too distorted, so Ta's lines may be off by 0.8 eV, which can be most of a shift, and others are less sure. With a hole in every cell the work function is under 2 eV, so the species probably draws too many electrons.", "r²SCAN": 286.29, "RPBE": 286.16, "PBEsol": 286.05}], "agreement": {"margin": 0.1, "all methods": {"on_each_member's_sign": {"agree": 2, "disagree": 0}, "on_each_pair's_order": {"agree": 1, "disagree": 0}}, "RPBE against r²SCAN": {"on_each_member's_sign": {"agree": 2, "disagree": 0}, "on_each_pair's_order": {"agree": 1, "disagree": 0}, "mean_difference": -0.125, "mean_absolute_difference_as_percent_of_the_mean_size": 0.0, "mean_absolute_difference_in_changes_between_members_as_percent_of_their_mean_size": 3.7}, "PBEsol against r²SCAN": {"on_each_member's_sign": {"agree": 2, "disagree": 0}, "on_each_pair's_order": {"agree": 1, "disagree": 0}, "mean_difference": -0.22, "mean_absolute_difference_as_percent_of_the_mean_size": 0.1, "mean_absolute_difference_in_changes_between_members_as_percent_of_their_mean_size": 14.8}}}, {"quantity": "shift from free Hf(NEtMe)4's C bonded to 3 H and N, in eV", "methods_and_checks": ["Plane-wave PAW DFT in VASP 6.6.1, as the difference of total energies with and without a core hole, corrected on a surface for the hole's periodic images. Each functional takes the same structure, which r²SCAN+rVV10 in our DFT code relaxed, mostly from a learned potential's proposal. Each element's binding energies are tied to one measured line, so the functionals' agreement on their size shows little, and it's their changes between members that test them. The runs have a frozen core, and on our test molecules r²SCAN's 2p shifts of Al, Si, P and S were on average 6 to 7% larger than all-electron PySCF's, by up to 0.6 eV, and some metals' were off by as large a share or more. A small shift whose initial- and final-state parts nearly cancel can be off by a larger one. A member with unlike atoms of an element gives the sort that its note names. Unless the quantity names an element, that atom can be of another element from one member to the next, as the one that binds comes first. Outside metals each face has its own zero, its vacuum level, so a change of binding energy between faces includes that of their potentials, and spectra wouldn't show it as it stands. Members can differ in their site and coverage, and their own records have the known errors."], "members": [{"member": "bare TiN(100)", "note": "1s of C in Hf(NEtMe)4, bonded to 3 H and N; counted from free Hf(NEtMe)4's C bonded to 3 H and N (the mean of 4 such atoms, at 290.79 eV in r²SCAN, which lie from 290.73 to 290.92); its own record has a doubt; its sort is unchecked against measurements. With a hole in every cell the work function is under 2 eV, so the species probably draws too many electrons.", "r²SCAN": -1.52, "RPBE": -1.63, "PBEsol": -1.5}, {"member": "bare cubic TaN(100), distorted", "note": "1s of C in Hf(NEtMe)4, bonded to 3 H and N; counted from free Hf(NEtMe)4's C bonded to 3 H and N (the mean of 4 such atoms, at 290.79 eV in r²SCAN, which lie from 290.73 to 290.92); its own record has a doubt; its sort is unchecked against measurements. Here the slab is probably too thin or too distorted, so Ta's lines may be off by 0.8 eV, which can be most of a shift, and others are less sure. With a hole in every cell the work function is under 2 eV, so the species probably draws too many electrons.", "r²SCAN": -1.22, "RPBE": -1.36, "PBEsol": -1.22}], "agreement": {"margin": 0.1, "all methods": {"on_each_member's_sign": {"agree": 2, "disagree": 0}, "on_each_pair's_order": {"agree": 1, "disagree": 0}}, "RPBE against r²SCAN": {"on_each_member's_sign": {"agree": 2, "disagree": 0}, "on_each_pair's_order": {"agree": 1, "disagree": 0}, "mean_difference": -0.125, "mean_absolute_difference_as_percent_of_the_mean_size": 9.1, "mean_absolute_difference_in_changes_between_members_as_percent_of_their_mean_size": 10.0}, "PBEsol against r²SCAN": {"on_each_member's_sign": {"agree": 2, "disagree": 0}, "on_each_pair's_order": {"agree": 1, "disagree": 0}, "mean_difference": 0.01, "mean_absolute_difference_as_percent_of_the_mean_size": 0.7, "mean_absolute_difference_in_changes_between_members_as_percent_of_their_mean_size": 6.7}}}, {"quantity": "shift from free Hf(NEtMe)4's C bonded to 2 H, N and C, in eV", "methods_and_checks": ["Plane-wave PAW DFT in VASP 6.6.1, as the difference of total energies with and without a core hole, corrected on a surface for the hole's periodic images. Each functional takes the same structure, which r²SCAN+rVV10 in our DFT code relaxed, mostly from a learned potential's proposal. Each element's binding energies are tied to one measured line, so the functionals' agreement on their size shows little, and it's their changes between members that test them. The runs have a frozen core, and on our test molecules r²SCAN's 2p shifts of Al, Si, P and S were on average 6 to 7% larger than all-electron PySCF's, by up to 0.6 eV, and some metals' were off by as large a share or more. A small shift whose initial- and final-state parts nearly cancel can be off by a larger one. A member with unlike atoms of an element gives the sort that its note names. Unless the quantity names an element, that atom can be of another element from one member to the next, as the one that binds comes first. Outside metals each face has its own zero, its vacuum level, so a change of binding energy between faces includes that of their potentials, and spectra wouldn't show it as it stands. Members can differ in their site and coverage, and their own records have the known errors."], "members": [{"member": "bare TiN(100)", "note": "1s of C in Hf(NEtMe)4, bonded to 2 H, N and C; the mean of 1 at -1.11 and 3 at -1.35 in r²SCAN; counted from free Hf(NEtMe)4's C bonded to 2 H, N and C; its own record has a doubt; its sort is unchecked against measurements. With a hole in every cell the work function is under 2 eV, so the species probably draws too many electrons.", "r²SCAN": -1.29, "RPBE": -1.43, "PBEsol": -1.29}, {"member": "bare cubic TaN(100), distorted", "note": "1s of C in Hf(NEtMe)4, bonded to 2 H, N and C; counted from free Hf(NEtMe)4's C bonded to 2 H, N and C; its own record has a doubt; its sort is unchecked against measurements. Here the slab is probably too thin or too distorted, so Ta's lines may be off by 0.8 eV, which can be most of a shift, and others are less sure. With a hole in every cell the work function is under 2 eV, so the species probably draws too many electrons.", "r²SCAN": -0.92, "RPBE": -1.04, "PBEsol": -0.91}], "agreement": {"margin": 0.1, "all methods": {"on_each_member's_sign": {"agree": 2, "disagree": 0}, "on_each_pair's_order": {"agree": 1, "disagree": 0}}, "RPBE against r²SCAN": {"on_each_member's_sign": {"agree": 2, "disagree": 0}, "on_each_pair's_order": {"agree": 1, "disagree": 0}, "mean_difference": -0.13, "mean_absolute_difference_as_percent_of_the_mean_size": 11.8, "mean_absolute_difference_in_changes_between_members_as_percent_of_their_mean_size": 5.4}, "PBEsol against r²SCAN": {"on_each_member's_sign": {"agree": 2, "disagree": 0}, "on_each_pair's_order": {"agree": 1, "disagree": 0}, "mean_difference": 0.005, "mean_absolute_difference_as_percent_of_the_mean_size": 0.5, "mean_absolute_difference_in_changes_between_members_as_percent_of_their_mean_size": 2.7}}}, {"quantity": "shift from free Hf(NEtMe)4's C bonded to 3 H and C, in eV", "methods_and_checks": ["Plane-wave PAW DFT in VASP 6.6.1, as the difference of total energies with and without a core hole, corrected on a surface for the hole's periodic images. Each functional takes the same structure, which r²SCAN+rVV10 in our DFT code relaxed, mostly from a learned potential's proposal. Each element's binding energies are tied to one measured line, so the functionals' agreement on their size shows little, and it's their changes between members that test them. The runs have a frozen core, and on our test molecules r²SCAN's 2p shifts of Al, Si, P and S were on average 6 to 7% larger than all-electron PySCF's, by up to 0.6 eV, and some metals' were off by as large a share or more. A small shift whose initial- and final-state parts nearly cancel can be off by a larger one. A member with unlike atoms of an element gives the sort that its note names. Unless the quantity names an element, that atom can be of another element from one member to the next, as the one that binds comes first. Outside metals each face has its own zero, its vacuum level, so a change of binding energy between faces includes that of their potentials, and spectra wouldn't show it as it stands. Members can differ in their site and coverage, and their own records have the known errors."], "members": [{"member": "bare TiN(100)", "note": "1s of C in Hf(NEtMe)4, bonded to 3 H and C; counted from free Hf(NEtMe)4's C bonded to 3 H and C; its own record has a doubt; its sort is unchecked against measurements. With a hole in every cell the work function is under 2 eV, so the species probably draws too many electrons.", "r²SCAN": -1.04, "RPBE": -1.25, "PBEsol": -1.04}, {"member": "bare cubic TaN(100), distorted", "note": "1s of C in Hf(NEtMe)4, bonded to 3 H and C; counted from free Hf(NEtMe)4's C bonded to 3 H and C; its own record has a doubt; its sort is unchecked against measurements. Here the slab is probably too thin or too distorted, so Ta's lines may be off by 0.8 eV, which can be most of a shift, and others are less sure. With a hole in every cell the work function is under 2 eV, so the species probably draws too many electrons.", "r²SCAN": -0.27, "RPBE": -0.54, "PBEsol": -0.24}], "agreement": {"margin": 0.1, "all methods": {"on_each_member's_sign": {"agree": 2, "disagree": 0}, "on_each_pair's_order": {"agree": 1, "disagree": 0}}, "RPBE against r²SCAN": {"on_each_member's_sign": {"agree": 2, "disagree": 0}, "on_each_pair's_order": {"agree": 1, "disagree": 0}, "mean_difference": -0.24, "mean_absolute_difference_as_percent_of_the_mean_size": 36.6, "mean_absolute_difference_in_changes_between_members_as_percent_of_their_mean_size": 7.8}, "PBEsol against r²SCAN": {"on_each_member's_sign": {"agree": 2, "disagree": 0}, "on_each_pair's_order": {"agree": 1, "disagree": 0}, "mean_difference": 0.015, "mean_absolute_difference_as_percent_of_the_mean_size": 2.3, "mean_absolute_difference_in_changes_between_members_as_percent_of_their_mean_size": 3.9}}}, {"quantity": "shift from the substrate's own line, of a surface atom that the species has changed, in eV", "methods_and_checks": ["Plane-wave PAW DFT in VASP 6.6.1, as the difference of total energies with and without a core hole, corrected on a surface for the hole's periodic images. Each functional takes the same structure, which r²SCAN+rVV10 in our DFT code relaxed, mostly from a learned potential's proposal. Each element's binding energies are tied to one measured line, so the functionals' agreement on their size shows little, and it's their changes between members that test them. The runs have a frozen core, and on our test molecules r²SCAN's 2p shifts of Al, Si, P and S were on average 6 to 7% larger than all-electron PySCF's, by up to 0.6 eV, and some metals' were off by as large a share or more. A small shift whose initial- and final-state parts nearly cancel can be off by a larger one. A member with unlike atoms of an element gives the sort that its note names. Unless the quantity names an element, that atom can be of another element from one member to the next, as the one that binds comes first. Outside metals each face has its own zero, its vacuum level, so a change of binding energy between faces includes that of their potentials, and spectra wouldn't show it as it stands. Members can differ in their site and coverage, and their own records have the known errors."], "members": [{"member": "bare TiN(100)", "note": "2p3/2 of surface Ti bonded to 5 N, and to N of the species; its sort is unchecked against measurements", "r²SCAN": 0.17, "RPBE": 0.13, "PBEsol": 0.13}, {"member": "bare cubic TaN(100), distorted", "note": "4f7/2 of surface Ta bonded to 5 N, and to N of the species; its own record has a doubt; its sort is unchecked against measurements. Here the slab is probably too thin or too distorted, so Ta's lines may be off by 0.8 eV, which can be most of a shift, and others are less sure.", "r²SCAN": -0.05, "RPBE": -0.1, "PBEsol": -0.11}], "agreement": {"margin": 0.1, "all methods": {"on_each_member's_sign": {"agree": 1, "disagree": 0, "too_close_to_tell": 1}, "on_each_pair's_order": {"agree": 1, "disagree": 0}}, "RPBE against r²SCAN": {"on_each_member's_sign": {"agree": 1, "disagree": 0, "too_close_to_tell": 1}, "on_each_pair's_order": {"agree": 1, "disagree": 0}, "mean_difference": -0.045, "mean_absolute_difference_as_percent_of_the_mean_size": 40.9, "mean_absolute_difference_in_changes_between_members_as_percent_of_their_mean_size": 4.5}, "PBEsol against r²SCAN": {"on_each_member's_sign": {"agree": 1, "disagree": 0, "too_close_to_tell": 1}, "on_each_pair's_order": {"agree": 1, "disagree": 0}, "mean_difference": -0.05, "mean_absolute_difference_as_percent_of_the_mean_size": 45.5, "mean_absolute_difference_in_changes_between_members_as_percent_of_their_mean_size": 9.1}}}]}